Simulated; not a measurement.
{"formula": "NiAgAu", "space_group": "P4/nmm", "property": "Mössbauer parameters", "of": {"nucleus": "197Au"}, "method": {"name": "r²SCAN", "program": "dft", "known_error": "Those of linear gold(I) were 11 to 38% too small, and those of square-planar gold(III) up to 1.9 mm/s off, most of all where the measured one is near zero. These runs use the DFT code's usual PAW data, as the ground state did."}, "notes": ["The hyperfine field rests on the calculated magnetic order, leaves out its orbital and dipolar parts, which can be as large, and isn't given as a value. It has hardly been tested at this nucleus, and may be several times off.", "Spin–orbit coupling is left out, which can move the gradients at and beside Au. In our tests it moved some heavy elements' by next to nothing, and Bi's in Bi₂Se₃ by over half.", "The gradients are those of the magnetic state, whose order, uneven filling of the orbitals or slight distortion can give a site a gradient or an asymmetry that the structure's symmetry forbids.", "The remaining notes are on the crystal's structure and ground state.", "r²SCAN can give a metal moments that are too large, or that the real one lacks, and can choose the wrong order."], "caution": "The crystal's structure or ground state is in some doubt; see the notes after the results.", "structure": {"origin_choice": 2, "cell": {"a": 2.879, "c": 10.936}, "sites": [["Ni", "2c", 0.25, 0.25, 0.057], ["Ag", "2c", 0.25, 0.25, 0.4054], ["Au", "2c", 0.25, 0.25, 0.7862]], "relaxed_in": "r²SCAN", "starting_structure": "a calculated one from the Alexandria database"}, "values": {"sites": {"Au": {"isomer_shift_mm_per_s": null, "quadrupole_splitting_mm_per_s": 0.09, "Vzz_1e21_V_per_m2": 0.86, "asymmetry": 0, "Vzz_axis": "along c (towards a neighbouring Ni)", "contact_hyperfine_field_T": null}}}, "ground_state": {"method": "r²SCAN", "program": "dft", "energy_above_hull_meV_per_atom": 91, "magnetic_order": "ferromagnetic", "kind_of_order_is_decided_in_this_method": false}, "notes_on_the_results": {"notes": ["The parameters are for atoms at rest. Velocities are for the γ ray of 77.3 keV. The splitting has the sign of eQVzz, for the ground level's tabulated quadrupole moment Q of +547 mb (Stone, IAEA, INDC(NDS)-0833, 2021).", "At Au the isomer shift comes out as +1.28 mm/s.", "At Au the calculation gives a contact hyperfine field of −45.2 T, counted as positive along the crystal's net spin moment.", "By Löwdin's projections in the DFT code, Au's d orbitals hold 9.75 electrons, and dxy + dx²−y² − (dxz + dyz)/2 − dz² is 0.00, with z along the axis of Vzz. These counts move charge from anions to cations, so they compare only between sites with like neighbours, and to about 0.03 electron. A positive imbalance makes Vzz more positive, but uneven p orbitals, which aren't counted, often outweigh it.", "The isomer shift is against a source in Pt, from the density at the nucleus by a straight line that is fitted to the measured shifts of 12 sites. It misses those by nearly a fifth of their range, so the shift isn't given as a value.", "The remaining notes are on the crystal's structure and ground state.", "The magnetic order is undecided, since the lowest states are too close to rank with confidence."]}, "run_times": {"this_property": ["r²SCAN single point with electric field gradients (6 atoms, 4,410 k-points, spin-polarised): 27 s on 16 vCPUs (Intel Xeon).", "r²SCAN single point with electric field gradients on a coarser k-mesh as a check (6 atoms, 1,936 k-points, spin-polarised): 66 s on 4 vCPUs (Intel Xeon).", "r²SCAN single point (6 atoms, 1,152 k-points, spin-polarised): 2.2 min on 4 vCPUs (Intel Xeon).", "Together these used 21 vCPU-minutes."]}}